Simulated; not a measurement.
{"series": "Permittivity and gap: perovskite SrTiO₃ with 1 M for Ti and 2 Nb for Ti in 4 formula units, in the lowest arrangement found, stress-free", "what_changes": "M", "about": "These values are gathered from the members' own records, and the series may have further members that aren't given here. A pair of members is compared in the methods that have both. The methods disagree on it if two put it in opposite orders, each by more than any stated margin, and it's otherwise too close to tell if one is within that margin. Signs are counted likewise. A percentage is null where the mean size is within the margin. Agreement between methods doesn't show that they're right.", "quantities": [{"quantity": "1000 over the mean static permittivity", "methods_and_checks": ["DFT in VASP at 0 K, in small ordered cells, from structures that the learned potential PET-MAD proposed. Each functional has its own relaxations. A ferroelectric cell's permittivity is that of one frozen domain. So a dopant or strain that makes it more polar can lower it here, and yet raise it at room temperature, by bringing the Curie point nearer. No such permittivity has a check against measurements. Of the checks against measurements that bear on such cells, r²SCAN+rVV10 passed 2 and missed 3, as the members' records say. It missed the check of changes with doping and alloying. A doped cell is one arrangement in one shape of cell, either of which can decide the sign of a change. Undoped SrTiO₃ is slightly ferroelectric here in r²SCAN+rVV10 and PBEsol, but not in the LDA, so a change that undoes this can raise its permittivity. The real crystal isn't polar even when cold, because of its ions' quantum motion, which is left out here."], "members": [{"member": "Mg", "note": "By formal charges, its ions' shifts give a polarisation in µC/cm² of 10.1 in r²SCAN+rVV10, 11.1 in PBEsol and 4 in the LDA. Its own record lists a doubt.", "r²SCAN+rVV10": 7.1, "PBEsol": 4.9, "LDA": 3.8}, {"member": "Zn", "note": "By formal charges, its ions' shifts give a polarisation in µC/cm² of 12 in r²SCAN+rVV10, 12.9 in PBEsol and 6.8 in the LDA. Its own record lists a doubt.", "r²SCAN+rVV10": 6.9, "PBEsol": 11.4, "LDA": 5.2}], "agreement": {"margin": 0.3, "all methods": {"on_each_member's_sign": {"agree": 2, "disagree": 0}, "on_each_pair's_order": {"agree": 0, "disagree": 0, "too_close_to_tell": 1}}, "PBEsol against r²SCAN+rVV10": {"on_each_member's_sign": {"agree": 2, "disagree": 0}, "on_each_pair's_order": {"agree": 0, "disagree": 0, "too_close_to_tell": 1}, "mean_difference": 1.15, "mean_absolute_difference_as_percent_of_the_mean_size": 47.9, "mean_absolute_difference_in_changes_between_members_as_percent_of_their_mean_size": null}, "LDA against r²SCAN+rVV10": {"on_each_member's_sign": {"agree": 2, "disagree": 0}, "on_each_pair's_order": {"agree": 0, "disagree": 0, "too_close_to_tell": 1}, "mean_difference": -2.5, "mean_absolute_difference_as_percent_of_the_mean_size": 35.7, "mean_absolute_difference_in_changes_between_members_as_percent_of_their_mean_size": null}}}, {"quantity": "the permittivity between fields of ±1 MV/cm along the most polarisable axis", "methods_and_checks": ["DFT in VASP at 0 K, in small ordered cells, from structures that the learned potential PET-MAD proposed. Each functional has its own relaxations. Of the checks against measurements that bear on such cells, r²SCAN+rVV10 passed none and missed 1, as the members' records say. A doped cell is one arrangement in one shape of cell, either of which can decide the sign of a change."], "members": [{"member": "Mg", "note": "The field switches it in r²SCAN+rVV10 and PBEsol. Its own record lists a doubt.", "r²SCAN+rVV10": 136.0, "PBEsol": 143.0, "LDA": 116.0}, {"member": "Zn", "note": "The field switches it in every functional. Its own record lists a doubt.", "r²SCAN+rVV10": 148.0, "PBEsol": 156.0, "LDA": 127.0}], "agreement": {"margin": 3.8, "all methods": {"on_each_member's_sign": {"agree": 2, "disagree": 0}, "on_each_pair's_order": {"agree": 1, "disagree": 0}}, "PBEsol against r²SCAN+rVV10": {"on_each_member's_sign": {"agree": 2, "disagree": 0}, "on_each_pair's_order": {"agree": 1, "disagree": 0}, "mean_difference": 7.5, "mean_absolute_difference_as_percent_of_the_mean_size": 5.3, "mean_absolute_difference_in_changes_between_members_as_percent_of_their_mean_size": 8.3}, "LDA against r²SCAN+rVV10": {"on_each_member's_sign": {"agree": 2, "disagree": 0}, "on_each_pair's_order": {"agree": 1, "disagree": 0}, "mean_difference": -20.5, "mean_absolute_difference_as_percent_of_the_mean_size": 14.4, "mean_absolute_difference_in_changes_between_members_as_percent_of_their_mean_size": 8.3}}}, {"quantity": "the gap, in eV", "methods_and_checks": ["DFT in VASP at 0 K, in small ordered cells, from structures that the learned potential PET-MAD proposed. Each functional has its own relaxations, but for the hybrids and any G₀W₀, which are on the r²SCAN+rVV10 structures. Of the checks against measurements that bear on such cells, HSE06 passed 1 and missed none, as the members' records say. A doped cell is one arrangement in one shape of cell, either of which can decide the sign of a change."], "members": [{"member": "Mg", "note": "Its own record lists a doubt.", "r²SCAN+rVV10": 2.25, "PBEsol": 1.95, "LDA": 1.69, "HSE06": 3.31, "dielectric-dependent hybrid": 3.59}, {"member": "Zn", "note": "Its own record lists a doubt.", "r²SCAN+rVV10": 1.87, "PBEsol": 1.56, "LDA": 1.18, "HSE06": 3.12, "dielectric-dependent hybrid": 3.3}], "agreement": {"margin": 0.02, "all methods": {"on_each_member's_sign": {"agree": 2, "disagree": 0}, "on_each_pair's_order": {"agree": 1, "disagree": 0}}, "PBEsol against r²SCAN+rVV10": {"on_each_member's_sign": {"agree": 2, "disagree": 0}, "on_each_pair's_order": {"agree": 1, "disagree": 0}, "mean_difference": -0.305, "mean_absolute_difference_as_percent_of_the_mean_size": 14.8, "mean_absolute_difference_in_changes_between_members_as_percent_of_their_mean_size": 2.6}, "LDA against r²SCAN+rVV10": {"on_each_member's_sign": {"agree": 2, "disagree": 0}, "on_each_pair's_order": {"agree": 1, "disagree": 0}, "mean_difference": -0.625, "mean_absolute_difference_as_percent_of_the_mean_size": 30.3, "mean_absolute_difference_in_changes_between_members_as_percent_of_their_mean_size": 34.2}, "HSE06 against r²SCAN+rVV10": {"on_each_member's_sign": {"agree": 2, "disagree": 0}, "on_each_pair's_order": {"agree": 1, "disagree": 0}, "mean_difference": 1.16, "mean_absolute_difference_as_percent_of_the_mean_size": 56.1, "mean_absolute_difference_in_changes_between_members_as_percent_of_their_mean_size": 50.0}, "dielectric-dependent hybrid against r²SCAN+rVV10": {"on_each_member's_sign": {"agree": 2, "disagree": 0}, "on_each_pair's_order": {"agree": 1, "disagree": 0}, "mean_difference": 1.38, "mean_absolute_difference_as_percent_of_the_mean_size": 67.2, "mean_absolute_difference_in_changes_between_members_as_percent_of_their_mean_size": 23.7}}}]}